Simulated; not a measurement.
{"formula": "Y2NiCu3Ga4", "space_group": "P-4m2", "property": "relaxed structure and formation energy", "method": {"name": "r²SCAN", "program": "dft", "known_error": "On alloys and other crystals with few anions or none in our tests, it missed measured formation enthalpies by 0.05 eV per atom and volumes by 1.5% on average. Its competing phases and elements may have used any of our builds. Put on one zero, their energies agreed within 0.13 meV per atom in nine of ten, but about one magnetic run in fifty ended in another state."}, "notes": ["A learned potential took the relaxation's first steps, and DFT finished it. No distortion of lower symmetry was looked for, except any that an order of spins or orbitals brings, so the crystal may be unstable against one.", "The hull is built from a list of measured and predicted phases of these elements, in the same method. Most of those were relaxed by a learned potential and then loosely by DFT, which in a few left the potential's cell as it was.", "In our tests the cohesive energies of 22 transition metals missed by 0.4 eV per atom on average, and a compound carries its elements' errors in proportion.", "The states at the Fermi level are averaged over about 0.1 eV.", "A label such as Cu1 counts that element's sites, in the structure's order.", "The formation energy is relative to hcp Y (ferromagnetic in r²SCAN, unlike the real metal; the moments lower that metal by about 40 meV per Y atom), ferromagnetic fcc Ni, fcc Cu and α-Ga.", "Our list of phases has no other structure of this formula, so none was compared."], "structure": {"cell": {"a": 4.075, "c": 9.992}, "sites": [["Y", "2g", 0, 0.5, 0.2448], ["Ni", "1a", 0, 0, 0], ["Cu", "1b", 0.5, 0.5, 0], ["Cu", "2g", 0, 0.5, 0.6369], ["Ga", "1c", 0.5, 0.5, 0.5], ["Ga", "1d", 0, 0, 0.5], ["Ga", "2g", 0, 0.5, 0.8752]], "relaxed_in": "r²SCAN", "before_relaxation": {"source": "a calculated one from the Alexandria database", "space_group": "P-4m2", "cell": {"a": 4.107, "c": 10.128}, "sites": [["Y", "2g", 0, 0.5, 0.244], ["Ni", "1a", 0, 0, 0], ["Cu", "1b", 0.5, 0.5, 0], ["Cu", "2g", 0, 0.5, 0.6378], ["Ga", "1c", 0.5, 0.5, 0.5], ["Ga", "1d", 0, 0, 0.5], ["Ga", "2g", 0, 0.5, 0.8747]]}}, "values": {"formation_energy_eV_per_atom": -0.509, "energy_above_hull_meV_per_atom": 25, "cohesive_energy_eV_per_atom": 4.1, "band_gap_eV": 0.0, "states_at_fermi_level_per_eV_per_atom": 0.48, "unenhanced_sommerfeld_coefficient_mJ_per_K2_per_mol_of_atoms": 1.14, "density_g_per_cm3": 7.07, "volume_Å3_per_atom": 16.59, "magnetic_order": "none", "dimensions_of_bonding": 3, "is_polar": false, "nearest_neighbours_Å": {"Cu–Ga": 2.38, "Ni–Ga": 2.39, "Y–Cu": 3.11}, "neighbours": {"Y": "6 Cu (4 at 3.11 and 2 at 3.18 Å), 8 Ga (4 at 3.12 and 4 at 3.26 Å) and 2 Ni at 3.18 Å", "Ni": "4 Ga at 2.39 Å, 4 Cu at 2.88 Å and 4 Y at 3.18 Å [distorted cuboctahedron]", "Cu1": "4 Ga at 2.39 Å, 4 Ni at 2.88 Å and 4 Y at 3.18 Å [distorted cuboctahedron]", "Cu2": "5 Ga (1 at 2.38 and 4 at 2.45 Å) and 4 Y at 3.11 Å", "Ga1 and Ga2": "4 Cu at 2.45 Å, 4 Ga at 2.88 Å and 4 Y at 3.26 Å [distorted cuboctahedron]", "Ga3": "3 Cu (1 at 2.38 and 2 at 2.39 Å), 2 Ni at 2.39 Å and 4 Y at 3.12 Å"}, "shortest_distances_of_other_pairs_Å": {"Cu–Cu": 3.97}, "lowest_mixture_of_other_formulas": [{"formula": "YCu3Ga2", "space_group": "Cmmm", "share_of_atoms": 0.6, "formation_energy_eV_per_atom": -0.417, "structure_is_by_analogy": true}, {"formula": "YNiGa2", "space_group": "Cmmm", "share_of_atoms": 0.4, "formation_energy_eV_per_atom": -0.708, "structure_is_by_analogy": true}], "energy_above_that_mixture_meV_per_atom": 25}, "notes_on_the_results": {"notes": ["The YNiGa₂ in the mixture lies 14 meV per atom below a measured form, which is in space group Cmcm (COD 1523101).", "No lower state came from starting with parallel or opposed spins."]}, "run_times": {"relaxation_and_ground_state": ["The learned potential PET-OMat, first guess at the structure, which DFT may not use (10 atoms): 13 s on 4 vCPUs (AMD EPYC).", "r²SCAN single point, 10 runs: from 15 s (10 atoms, 196 k-points, light settings) to 67 s (20 atoms, 98 k-points, spin-polarised, light settings) on 4 vCPUs (AMD EPYC), summing to 5.2 min.", "r²SCAN single point (20 atoms, 128 k-points, spin-polarised, light settings): 29 s on 16 vCPUs (AMD EPYC).", "r²SCAN relaxation (10 atoms, 256 k-points, 8 steps): 20 s on 16 vCPUs (AMD EPYC).", "r²SCAN single point with band energies (10 atoms, 256 k-points, bands at 148 k-points): 14 s on 16 vCPUs (AMD EPYC).", "Together these used 38 vCPU-minutes."]}}